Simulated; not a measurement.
{"formula": "Mg2Cd3TeS4", "space_group": "I-4m2", "property": "point defect", "of": {"defect": "Fe on Mg's site"}, "method": {"name": "HSE06 supercell at one k-point, with the atoms held where r²SCAN+rVV10 left them after a search in PBEsol, and corrected for its size", "program": "VASP 6.6.1, with our DFT code for the band gap and the permittivities, and pydefect 0.10.1 for the correction", "known_error": "Twelve levels of V to Ni in five semiconductors, none an oxide or halide, lay 0.2 eV too near the valence band on average and up to 0.75."}, "notes": ["Charges from +2 to −2 were calculated, in a supercell of 90 atoms whose images lie 12.6 Å apart. There, at one mean-value k-point, away from Γ, VASP relaxed 28 defect structures with PBEsol, and then, with r²SCAN+rVV10, the best at each charge that the defect held. A relaxation stops, often at its first step in the second functional, once it is predicted to gain under 4 meV more in the first or 8 meV in the second, and that gain is counted. One that runs out of steps may have up to 50 meV left. The size correction (after Kumagai and Oba) uses a static permittivity of 8.2 to 8.3 by axis.", "An electron that might trap itself beside it wasn't sought. Only the nearest neighbours are listed, so longer bonds may be left out.", "The remaining notes are on the crystal's structure and ground state.", "The gap in r²SCAN+rVV10 is typically 20 to 30% too narrow, by our tests."], "caution": "Some of these results are doubtful; see the notes after them.", "values": {"host_band_gap_eV": 1.77, "stable_charges": [0], "further_charges_may_be_stable": true, "transition_levels": []}, "structure": {"cell": {"a": 4.211, "c": 28.906}, "sites": [["Mg", "4e", 0, 0, 0.4066], ["Cd", "2a", 0, 0, 0], ["Cd", "4e", 0, 0, 0.1875], ["Te", "2c", 0, 0.5, 0.25], ["S", "4f", 0, 0.5, 0.0495], ["S", "4f", 0, 0.5, 0.6375]], "relaxed_in": "r²SCAN+rVV10", "starting_structure": "a calculated one, made by putting other elements into a structure from the Materials Project or the Crystallography Open Database and relaxing it with the learned potential PET-OMat"}, "ground_state": {"method": "r²SCAN+rVV10", "program": "our DFT code", "energy_above_hull_meV_per_atom": 51, "magnetic_order": "none"}, "notes_on_the_results": {"notes": ["VASP then ran HSE06 on five of the defect's structures and on the perfect cell, with the atoms held. Those are the states that were stable in r²SCAN or might become so, with any other spin that lay lowest in PBEsol but that neither of the two could hold, and the hybrid hasn't tested any other charge. The valence-band top is the perfect cell's highest level, moved by r²SCAN's step from its k-point to the true top, and the gap of 1.8 eV is HSE06's by our DFT code. These values leave out spin–orbit coupling, which narrows the ground state's gap by 0.09 eV.", "The defect is neutral at every Fermi level, with no level found in the gap. No positive state was found to be stable in the gap (though the crossing (+1/0) lies only 0.16 eV inside the valence band). No negative state was found to be stable in the gap.", "Counting from the valence-band top, the study from r²SCAN+rVV10's energies, in the same gap, has (+1/0) at 0.29 eV.", "At a charge of 0, with four unpaired electrons and 96% of the atoms' spin on one Fe, it has 4 S at 2.37 Å, where Mg had 4 S at 2.46 Å.", "In HSE06 some of the charge is in a band at a charge of −2, so that state is left out.", "At a charge of +2 the run of a structure that isn't among the stable ones in r²SCAN didn't finish soundly, and is left out.", "At a charge of +2 and 0 at least one starting structure didn't settle, or rearranged the whole cell, and is left out. Where Fe has a partly filled d or f shell, its levels are less sure, since its structures and spins come from semilocal functionals, and a hybrid too can misplace such a shell."]}, "run_times": {"this_property": ["Our DFT code, r²SCAN single point, 2 runs (10 atoms): 8 s (49 k-points) and 33 s (243 k-points) on 4 vCPUs (Intel Xeon).", "Our DFT code, r²SCAN single point with band energies, 2 runs (10 atoms, 49 k-points): 5 s (bands at 8 k-points) and 15 s (bands at 34 k-points) on 4 vCPUs (AMD EPYC).", "Our DFT code, HSE06 single point with band energies (10 atoms, 81 k-points, bands at 1 k-point): 97 s on 16 vCPUs (AMD EPYC).", "Our DFT code, r²SCAN single point with band energies (10 atoms, 81 k-points, bands at 4 k-points): 11 s on 4 vCPUs (AMD EPYC).", "Our DFT code, r²SCAN DFPT Γ-point phonons, permittivity and Born charges with their ground state (10 atoms, 81 k-points, 200-point k-mesh for the density and further k-points of its own for the field's response): 67 s on 16 vCPUs (AMD EPYC).", "pydefect, finite-size charge corrections, 30 runs: 2 to 3 s each on 4 vCPUs, summing to 68 s.", "Its runs, timed or not, include those on the perfect crystal, and the semilocal search for the defect's structures."]}}